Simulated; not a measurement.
{"formula": "Ag2Cr2GeS6", "space_group": "C2/m", "property": "altermagnetism and spin splitting", "method": {"name": "r²SCAN", "program": "dft", "known_error": "Its classing of a given order agreed with a second analysis for all 137 antiferromagnets in our tests, so it is as sure as the calculated order and structure."}, "notes": ["These values belong to the calculated collinear order, which may well not be the real one, and another order would have others.", "In the calculated order, spins are opposed in all of the Cr–Cr pairs at 3.32 Å and in none at 3.58 Å. The real crystal's pattern can be another.", "The remaining notes are on the crystal's structure and ground state.", "r²SCAN can choose the wrong magnetic order, or give one to a crystal that really has none."], "caution": "The crystal's structure or ground state is in some doubt; see the notes after the results.", "values": {"is_altermagnet": false, "largest_spin_moment_within_a_sphere_μB": 2.66}, "structure": {"cell": {"a": 6.087, "b": 10.418, "c": 7.274, "beta": 98.67}, "sites": [["Ag", "4g", 0, 0.1601, 0], ["Cr", "4h", 0, 0.3409, 0.5], ["Ge", "2c", 0, 0, 0.5], ["S", "4i", 0.3583, 0, 0.6863], ["S", "8j", 0.1359, 0.1687, 0.3215]], "relaxed_in": "r²SCAN", "starting_structure": "a calculated one from the Alexandria database"}, "ground_state": {"method": "r²SCAN", "program": "dft", "energy_above_hull_meV_per_atom": 38, "magnetic_order": "antiferromagnetic"}, "notes_on_the_results": {"notes": ["It isn't an altermagnet, since a translation takes one spin's atoms to the other's, which makes the two spins' bands the same at every k-point. None of the orders that were searched is one.", "The remaining notes are on the crystal's structure and ground state.", "Without a U, the gap in r²SCAN of a compound with moments on an open d shell can be several times too narrow."]}}